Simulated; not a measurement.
{"formula": "RaAgAmS3", "space_group": "C2/m", "property": "plasma frequency and Fermi velocity", "method": {"name": "r²SCAN+rVV10", "program": "The DFT code and BoltzTraP2 26.3.1", "known_error": "In our tests on 28 metals, its plasma frequencies missed the measured ones by 13% in the median and were mostly too high, most of all in the magnets Fe and FeSn, at 1.7 and 2.6 times the measured."}, "notes": ["BoltzTraP2 interpolated the bands from 1352 irreducible k-points. The sums over the Fermi surface are at 300 K, without spin–orbit coupling. The plasma frequency is Drude's, unscreened. All electrons are taken to have one mean free path λ, which isn't calculated. Correlations that make electrons heavier are left out.", "In reality an actinide's 5f bands are much changed by spin–orbit coupling and by correlation, which are left out, so these figures are only a rough guide wherever those bands reach the Fermi level.", "These are the figures of the magnetic order that is given, and can change much with that order.", "The remaining notes are on the crystal's structure and ground state.", "Nearly all the compounds of Am and Ra from which the hull is built are copies of like elements' compounds, so a missing competing phase is likelier than usual.", "A partly filled 5f shell has several states in r²SCAN, and a calculation can end in one that is up to 0.1 eV per atom above the lowest, with another gap and another ranking of the magnetic orders. In our tests against measurement, r²SCAN bound trivalent americium too weakly, by about 0.8 eV for each Am atom, and tetravalent by 0.4. So it can make americium divalent where it really isn't.", "The ground state's moments on americium are the spins alone, without the orbital moments that spin–orbit coupling brings. In trivalent americium, the usual kind, the orbital moment cancels the spin, so americium may really have no moment.", "r²SCAN puts the filled 5f levels of americium too high and the empty ones too low, which can close a gap, and then makes its magnetic order unreliable.", "r²SCAN+rVV10 can give a metal moments that are too large, or that the real one lacks, and can choose the wrong order."], "caution": "The crystal's structure or ground state is in some doubt; see the notes after the results.", "values": {"plasma_frequency_eV": 1.08, "rms_fermi_velocity_1e5_m_per_s": 1.8, "resistivity_times_mean_free_path_1e-16_ohm_m2": 81.1, "lowest_plasma_frequency_eV": 0.39, "highest_plasma_frequency_eV": 1.62, "resistivity_times_mean_free_path_along_best_axis_1e-16_ohm_m2": 37.7, "resistivity_times_mean_free_path_along_worst_axis_1e-16_ohm_m2": 516, "spin_polarisation_of_current_percent": 100}, "structure": {"cell": {"a": 17.689, "b": 4.182, "c": 8.638, "beta": 103.74}, "sites": [["Ag", "4i", 0.0149, 0, 0.7043], ["Ra", "4i", 0.3638, 0, 0.9324], ["Am", "4i", 0.3376, 0, 0.4216], ["S", "2a", 0, 0, 0], ["S", "2d", 0, 0.5, 0.5], ["S", "4i", 0.1748, 0, 0.3693], ["S", "4i", 0.1723, 0, 0.7982]], "relaxed_in": "r²SCAN+rVV10", "starting_structure": "a guess, made by putting other elements into another crystal's structure, with its cell estimated from like compounds, by learned potentials and a fit to DFT's volumes"}, "ground_state": {"method": "r²SCAN+rVV10", "program": "dft", "energy_above_hull_meV_per_atom": 46, "magnetic_order": "ferromagnetic", "kind_of_order_is_decided_in_this_method": false}, "notes_on_the_results": {"notes": ["The plasma frequency is 1.62 eV along b, 0.85 at 3° from a and 0.39 at 3° from the normal to the ab plane, with a root mean square of 1.08.", "The resistivity times λ is 37.7 × 10⁻¹⁶ Ω m² along b, 117 at 3° from a and 516 at 3° from the normal to the ab plane, with a harmonic mean of 81.1.", "The mean plasma frequency is 1.08 eV for the majority spin and 0.00 eV for the minority spin, which add in squares. In these sums the two spins have 0.35 and 0.00 states per eV and atom. With one relaxation time, the current's spin polarisation is 100%, in favour of the majority spin.", "The remaining notes are on the crystal's structure and ground state.", "The crystal lies 46 meV per atom above another structure of this formula, one built by analogy with a form of BaNdAgS₃, in space group Cmcm.", "The magnetic order is undecided, since the lowest states are too close to rank with confidence."]}, "run_times": {"this_property": ["r²SCAN+rVV10 single point with band energies, 10 runs (12 atoms, 288 k-points, spin-polarised): from 2.4 min (bands at 80 k-points) to 9.1 min (bands at 320 k-points) on 16 vCPUs (Intel Xeon), summing to 38 min.", "BoltzTraP2, band interpolation and Boltzmann transport, 4 runs (12 atoms, 7 bands): from 3 s (80 irreducible k-points) to 8 s (1,352 irreducible k-points) on 4 vCPUs, summing to 17 s.", "Together these used 10 vCPU-hours."]}}